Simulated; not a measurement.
{"formula": "LiSiB6", "space_group": "Cmce", "property": "dielectric response", "method": {"name": "r²SCAN perturbation theory, at 0 K", "program": "dft", "known_error": "In our tests against measurements, in r²SCAN, electronic permittivities of main-group and closed-shell compounds were typically 4% too high (65 crystals), and static ones under 20 were 4% off (85, mostly measured at room temperature)."}, "notes": ["The indices and the reflectance, at normal incidence, hold well below the gap and above the vibrations, and the polarisability is by Clausius and Mossotti's relation. A single permittivity is a mean over directions, and the single index and the reflectance follow from the mean electronic permittivity. The principal indices are listed lowest first, and the birefringence is their spread.", "Tensors have x along a and y in the plane of a and b, and a Born tensor is that of the atom at its site's listed position, with a row for each direction of the field. An element's sites are numbered in the structure's order.", "The listed frequencies are harmonic, at Γ and transverse, with each degenerate set given once. Stability away from Γ wasn't calculated.", "The remaining notes are on the crystal's structure and ground state.", "The gap in r²SCAN is typically 20 to 30% too narrow, by our tests."], "caution": "Some of these results are doubtful; see the notes after them.", "values": {"static_permittivity": 11.0, "electronic_permittivity": 7.86, "ionic_permittivity": 3.15, "refractive_index": 2.8, "principal_refractive_indices": [2.771, 2.802, 2.837], "birefringence": 0.065, "reflectance_below_the_gap": 0.225, "electronic_polarisability_Å3_per_formula_unit": 11.7, "static_permittivity_tensor": [[14.0, 0, 0], [0, 9.66, 0], [0, 0, 9.34]], "electronic_permittivity_tensor": [[8.05, 0, 0], [0, 7.68, 0], [0, 0, 7.85]], "born_charges_e": [{"site": "Li", "mean": 1.32, "tensor": [[1.14, 0, 0], [0, 1.36, -0.05], [0, -0.09, 1.46]]}, {"site": "Si", "mean": 0.8, "tensor": [[0.86, 0, 0], [0, 1.02, 0.26], [0, 0.23, 0.53]]}, {"site": "B1", "mean": -0.36, "tensor": [[-0.57, 0, 0], [0, -0.62, 0.33], [0, 0.47, 0.13]]}, {"site": "B2", "mean": -0.39, "tensor": [[-0.6, 0, 0], [0, 0.23, -0.22], [0, -0.32, -0.79]]}, {"site": "B3", "mean": -0.21, "tensor": [[-0.21, 0.01, -0.35], [-0.03, -0.45, 0.04], [-0.24, 0.01, 0.02]]}, {"site": "B4", "mean": -0.48, "tensor": [[-0.2, 0.3, 0.28], [0.27, -0.55, 0.16], [0.25, 0.11, -0.69]]}], "infrared_active_frequencies_cm-1": [149, 243, 321, 321, 385, 429, 436, 460, 461, 487, 505, 523, 556, 556, 558, 598, 603, 605, 612, 713, 725, 747, 750, 762, 794, 831, 840, 854, 858, 870, 901, 925, 927, 934, 955], "permittivity_that_each_adds": [1.87, 0.01, 0.37, 0.01, 0.08, 0.32, 0.1, 0.05, 0.07, 0.0, 0.03, 0.04, 0.02, 0.02, 0.04, 0.02, 0.01, 0.0, 0.0, 0.01, 0.0, 0.01, 0.01, 0.0, 0.01, 0.0, 0.0, 0.01, 0.01, 0.0, 0.01, 0.01, 0.0, 0.0, 0.0], "other_optical_frequencies_cm-1": [145, 184, 201, 245, 253, 286, 289, 305, 332, 333, 346, 348, 373, 380, 381, 407, 437, 476, 488, 515, 519, 537, 543, 585, 586, 628, 630, 635, 663, 671, 687, 693, 701, 706, 715, 718, 724, 736, 744, 749, 773, 775, 780, 785, 841, 865, 878, 881, 889, 898, 909, 914, 915, 918, 922, 946, 978, 991], "highest_polar_longitudinal_frequency_cm-1": 955}, "structure": {"cell": {"a": 6.102, "b": 10.983, "c": 8.411}, "sites": [["Li", "8f", 0, 0.1738, 0.1603], ["Si", "8f", 0, 0.1658, 0.8798], ["B", "8f", 0, 0.1007, 0.6506], ["B", "8f", 0, 0.152, 0.4439], ["B", "16g", 0.1591, 0.0393, 0.3344], ["B", "16g", 0.2344, 0.0793, 0.5315]], "relaxed_in": "r²SCAN", "starting_structure": "a calculated one from the Materials Project"}, "ground_state": {"method": "r²SCAN", "program": "dft", "energy_above_hull_meV_per_atom": 0, "magnetic_order": "none"}, "notes_on_the_results": {"notes": ["The k-mesh may be coarse for the vibrations. It wasn't refined further, since a small error in their forces would change the static permittivity by under 4%.", "Of the 3.15 that the ions add to the mean permittivity, 1.87 comes from the vibration at 149 cm⁻¹ (kinetic energy 92% Li), 0.37 from that at 321 cm⁻¹ (78% Li and 15% Si) and 0.32 from that at 429 cm⁻¹ (43% B, 39% Li and 18% Si). The polar vibrations' mean frequency, weighted by what each adds and taken over inverse squares, is 184 cm⁻¹.", "The lowest optical vibration's kinetic energy is 97% Li, and the highest one's 100% B.", "The structure's symmetry forbids piezoelectricity."]}, "run_times": {"this_property": ["r²SCAN DFPT Γ-point phonons, permittivity and Born charges with their ground state (32 atoms, 72 k-points, further k-points of its own for the field's response): 59 s on 16 vCPUs (AMD EPYC)."]}}